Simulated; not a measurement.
{"series": "Ions by the loss of F from ZrF₃₋ₙClₙ, in the gas", "what_changes": "the number of F ligands that Cl replaces, n", "about": "These values are gathered from the members' own records, and the series may have further members that aren't given here. A pair of members is compared in the methods that have both. The methods disagree on it if two put it in opposite orders, each by more than any stated margin, and it's otherwise too close to tell if one is within that margin. Signs are counted likewise. A percentage is null where the mean size is within the margin. Agreement between methods doesn't show that they're right.", "quantities": [{"quantity": "the threshold at 0 K of dissociative attachment, with the electron on what is lost, in eV", "methods_and_checks": ["A threshold is the least energy that an electron has to bring for the parts at rest, with no barrier or resonance calculated, and a negative one means that the step gives out energy. Single points in PySCF, in a triple-zeta basis with diffuse functions (quadruple zeta for CCSD(T)), on ωB97X-D3(BJ) structures, with a shared spin–orbit shift and, unless the value is vertical, zero-point energy. A member may never have been made. Each ion has the lowest form that any start reached. Other isomers weren't searched for, and may lie lower. Thresholds of attachment aren't checked against measurements."], "members": [{"member": "e⁻ + ZrF3 → ZrF2 + F⁻", "note": "The singlet of ZrF2 lies too close to its triplet to be sure of its spin.", "ωB97M-V": 3.6, "PBE0-D3(BJ)": 3.55, "r²SCAN-D4": 3.62, "B2GP-PLYP-D3(BJ)": 3.58, "CCSD(T)": 3.63}, {"member": "e⁻ + ZrF2Cl → ZrFCl + F⁻", "ωB97M-V": 3.57, "PBE0-D3(BJ)": 3.52, "r²SCAN-D4": 3.6, "B2GP-PLYP-D3(BJ)": 3.54, "CCSD(T)": 3.61}, {"member": "e⁻ + ZrFCl2 → ZrCl2 + F⁻", "ωB97M-V": 3.5, "PBE0-D3(BJ)": 3.46, "r²SCAN-D4": 3.54, "B2GP-PLYP-D3(BJ)": 3.46, "CCSD(T)": 3.53}], "agreement": {"margin": 0.05, "all methods": {"on_each_member's_sign": {"agree": 3, "disagree": 0}, "on_each_pair's_order": {"agree": 2, "disagree": 0, "too_close_to_tell": 1}}, "PBE0-D3(BJ) against ωB97M-V": {"on_each_member's_sign": {"agree": 3, "disagree": 0}, "on_each_pair's_order": {"agree": 2, "disagree": 0, "too_close_to_tell": 1}, "mean_difference": -0.0467, "mean_absolute_difference_as_percent_of_the_mean_size": 1.3, "mean_absolute_difference_in_changes_between_members_as_percent_of_their_mean_size": 10.0}, "r²SCAN-D4 against ωB97M-V": {"on_each_member's_sign": {"agree": 3, "disagree": 0}, "on_each_pair's_order": {"agree": 2, "disagree": 0, "too_close_to_tell": 1}, "mean_difference": 0.03, "mean_absolute_difference_as_percent_of_the_mean_size": 0.8, "mean_absolute_difference_in_changes_between_members_as_percent_of_their_mean_size": 20.0}, "B2GP-PLYP-D3(BJ) against ωB97M-V": {"on_each_member's_sign": {"agree": 3, "disagree": 0}, "on_each_pair's_order": {"agree": 2, "disagree": 0, "too_close_to_tell": 1}, "mean_difference": -0.03, "mean_absolute_difference_as_percent_of_the_mean_size": 0.8, "mean_absolute_difference_in_changes_between_members_as_percent_of_their_mean_size": 20.0}, "CCSD(T) against ωB97M-V": {"on_each_member's_sign": {"agree": 3, "disagree": 0}, "on_each_pair's_order": {"agree": 2, "disagree": 0, "too_close_to_tell": 1}, "mean_difference": 0.0333, "mean_absolute_difference_as_percent_of_the_mean_size": 0.9, "mean_absolute_difference_in_changes_between_members_as_percent_of_their_mean_size": 10.0}}}, {"quantity": "the threshold at 0 K of dissociative ionisation, in eV", "methods_and_checks": ["A threshold is the least energy that an electron has to bring for the parts at rest, with no barrier or resonance calculated, and a negative one means that the step gives out energy. Single points in PySCF, in a triple-zeta basis with diffuse functions (quadruple zeta for CCSD(T)), on ωB97X-D3(BJ) structures, with a shared spin–orbit shift and, unless the value is vertical, zero-point energy. A member may never have been made. Each ion has the lowest form that any start reached. Other isomers weren't searched for, and may lie lower. The check that follows covers only the members that are marked as within it. On 16 measured thresholds of dissociative ionisation (of halomethanes, three hydrides and three carbonyls), ωB97M-V is off by a mean of 0.25 eV (2.1%), which passes the limit of 3% that was set beforehand, as do its trends."], "members": [{"member": "e⁻ + ZrF2Cl → ZrFCl⁺ + F + 2 e⁻", "ωB97M-V": 14.05, "PBE0-D3(BJ)": 13.96, "r²SCAN-D4": 14.08, "B2GP-PLYP-D3(BJ)": 14.11, "CCSD(T)": 14.18}, {"member": "e⁻ + ZrFCl2 → ZrCl2⁺ + F + 2 e⁻", "ωB97M-V": 14.03, "PBE0-D3(BJ)": 13.9, "r²SCAN-D4": 14.03, "B2GP-PLYP-D3(BJ)": 14.05, "CCSD(T)": 14.13}], "agreement": {"margin": 0.05, "all methods": {"on_each_member's_sign": {"agree": 2, "disagree": 0}, "on_each_pair's_order": {"agree": 0, "disagree": 0, "too_close_to_tell": 1}}, "PBE0-D3(BJ) against ωB97M-V": {"on_each_member's_sign": {"agree": 2, "disagree": 0}, "on_each_pair's_order": {"agree": 0, "disagree": 0, "too_close_to_tell": 1}, "mean_difference": -0.11, "mean_absolute_difference_as_percent_of_the_mean_size": 0.8, "mean_absolute_difference_in_changes_between_members_as_percent_of_their_mean_size": null}, "r²SCAN-D4 against ωB97M-V": {"on_each_member's_sign": {"agree": 2, "disagree": 0}, "on_each_pair's_order": {"agree": 0, "disagree": 0, "too_close_to_tell": 1}, "mean_difference": 0.015, "mean_absolute_difference_as_percent_of_the_mean_size": 0.1, "mean_absolute_difference_in_changes_between_members_as_percent_of_their_mean_size": null}, "B2GP-PLYP-D3(BJ) against ωB97M-V": {"on_each_member's_sign": {"agree": 2, "disagree": 0}, "on_each_pair's_order": {"agree": 0, "disagree": 0, "too_close_to_tell": 1}, "mean_difference": 0.04, "mean_absolute_difference_as_percent_of_the_mean_size": 0.3, "mean_absolute_difference_in_changes_between_members_as_percent_of_their_mean_size": null}, "CCSD(T) against ωB97M-V": {"on_each_member's_sign": {"agree": 2, "disagree": 0}, "on_each_pair's_order": {"agree": 0, "disagree": 0, "too_close_to_tell": 1}, "mean_difference": 0.115, "mean_absolute_difference_as_percent_of_the_mean_size": 0.8, "mean_absolute_difference_in_changes_between_members_as_percent_of_their_mean_size": null}}}, {"quantity": "the threshold at 0 K of dissociative attachment, with the electron on what remains, in eV", "methods_and_checks": ["A threshold is the least energy that an electron has to bring for the parts at rest, with no barrier or resonance calculated, and a negative one means that the step gives out energy. Single points in PySCF, in a triple-zeta basis with diffuse functions (quadruple zeta for CCSD(T)), on ωB97X-D3(BJ) structures, with a shared spin–orbit shift and, unless the value is vertical, zero-point energy. A member may never have been made. Each ion has the lowest form that any start reached. Other isomers weren't searched for, and may lie lower. Thresholds of attachment aren't checked against measurements."], "members": [{"member": "e⁻ + ZrF2Cl → ZrFCl⁻ + F", "note": "The methods disagree on the spin of ZrFCl⁻: the quartet is lower in r²SCAN-D4, by up to 0.04 eV. The relaxed ZrFCl⁻ is taken as the doublet in every method.", "ωB97M-V": 5.56, "PBE0-D3(BJ)": 5.65, "r²SCAN-D4": 5.92, "B2GP-PLYP-D3(BJ)": 5.59, "CCSD(T)": 5.53}, {"member": "e⁻ + ZrFCl2 → ZrCl2⁻ + F", "ωB97M-V": 5.28, "PBE0-D3(BJ)": 5.41, "r²SCAN-D4": 5.5, "B2GP-PLYP-D3(BJ)": 5.35, "CCSD(T)": 5.29}], "agreement": {"margin": 0.05, "all methods": {"on_each_member's_sign": {"agree": 2, "disagree": 0}, "on_each_pair's_order": {"agree": 1, "disagree": 0}}, "PBE0-D3(BJ) against ωB97M-V": {"on_each_member's_sign": {"agree": 2, "disagree": 0}, "on_each_pair's_order": {"agree": 1, "disagree": 0}, "mean_difference": 0.11, "mean_absolute_difference_as_percent_of_the_mean_size": 2.0, "mean_absolute_difference_in_changes_between_members_as_percent_of_their_mean_size": 14.3}, "r²SCAN-D4 against ωB97M-V": {"on_each_member's_sign": {"agree": 2, "disagree": 0}, "on_each_pair's_order": {"agree": 1, "disagree": 0}, "mean_difference": 0.29, "mean_absolute_difference_as_percent_of_the_mean_size": 5.4, "mean_absolute_difference_in_changes_between_members_as_percent_of_their_mean_size": 50.0}, "B2GP-PLYP-D3(BJ) against ωB97M-V": {"on_each_member's_sign": {"agree": 2, "disagree": 0}, "on_each_pair's_order": {"agree": 1, "disagree": 0}, "mean_difference": 0.05, "mean_absolute_difference_as_percent_of_the_mean_size": 0.9, "mean_absolute_difference_in_changes_between_members_as_percent_of_their_mean_size": 14.3}, "CCSD(T) against ωB97M-V": {"on_each_member's_sign": {"agree": 2, "disagree": 0}, "on_each_pair's_order": {"agree": 1, "disagree": 0}, "mean_difference": -0.01, "mean_absolute_difference_as_percent_of_the_mean_size": 0.4, "mean_absolute_difference_in_changes_between_members_as_percent_of_their_mean_size": 14.3}}}]}